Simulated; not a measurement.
{"formula": "W4Ir5Ga", "space_group": "P4/mmm", "property": "orbital make-up of the electronic states", "method": {"name": "r²SCAN, with Löwdin's projections of the states", "program": "our DFT code", "known_error": "In our tests on 61 crystals, our DFT code and VASP agreed within 0.05 eV on a centre and 1 point on a share nine times in ten, but another choice of orbitals often changes a share by 10 to 60% of itself, and typically moves a centre by 0.1 eV, or by 0.3 for an early metal's d and 0.7 for a metal's p."}, "notes": ["Our DFT code projects the states on free atoms' orbitals, made orthogonal by Löwdin's method, and our own script averages over energy, so counts and shares are approximate.", "A shell's centre is the mean energy of the middle 80% of its filled states, over all its element's atoms, and its marks are the means around their 10% and 90% points. Its count includes its share of the bonds, so a formally empty shell has one too.", "Energies are from the Fermi level, and states are counted down to −12 eV, or −17 for W 5d, Ga 4s and Ga 4p. A shell may have gaps between its marks, so its centre is a mean and needn't be a level. Weight in a distant band can pull a mark far out, and the centre too.", "Densities of states are of both spins, and are converged to about 5%, except beside narrow peaks and in dips. Those at the Fermi level are averaged over about 0.1 eV, so beside a steep edge they take in its tail.", "The rest of the states lies in shells that aren't named, such as most elements' outer s, or in no orbital, as between the atoms. Most metals' empty p shells aren't projected on, so their neighbours' counts and shares take in part of that weight.", "These states are calculated without spin–orbit coupling, which would split Ir 5d and W 5d."], "values": {"filled_shells": {"W 5d": {"electrons_per_atom": 4.9, "centre_eV": -3.39, "lower_mark_eV": -6.4, "upper_mark_eV": -0.8}, "Ir 5d": {"electrons_per_atom": 7.9, "centre_eV": -3.73, "lower_mark_eV": -6.3, "upper_mark_eV": -1.3}, "Ga 4s": {"electrons_per_atom": 1.0, "centre_eV": -8.41, "lower_mark_eV": -11.6, "upper_mark_eV": -3.4}, "Ga 4p": {"electrons_per_atom": 2.3, "centre_eV": -5.33, "lower_mark_eV": -9.7, "upper_mark_eV": -1.6}}, "states_at_the_fermi_level_per_eV_per_atom": 0.35, "mean_states_per_eV_per_atom_in_ranges_from_the_fermi_level": {"−1.5 to 0 eV": 0.68, "−0.3 to 0 eV": 0.36, "0 to 0.3 eV": 0.34, "0 to 1.5 eV": 0.61}, "shares_at_the_fermi_level_percent": {"W 5d": 54, "Ir 5d": 35, "Ga 4p": 3, "the rest": 8}, "states_at_the_fermi_level_per_eV_per_atom_of_its_element": {"W 5d": 0.47, "Ir 5d": 0.25, "Ga 4s": 0.012, "Ga 4p": 0.099}}, "structure": {"cell": {"a": 2.782, "c": 18.961}, "sites": [["W", "2g", 0, 0, 0.1026], ["W", "2g", 0, 0, 0.3074], ["Ir", "1c", 0.5, 0.5, 0], ["Ir", "2h", 0.5, 0.5, 0.2049], ["Ir", "2h", 0.5, 0.5, 0.4067], ["Ga", "1b", 0, 0, 0.5]], "relaxed_in": "r²SCAN", "starting_structure": "a calculated one from the Alexandria database"}, "ground_state": {"method": "r²SCAN", "program": "our DFT code", "energy_above_hull_meV_per_atom": 13, "magnetic_order": "none"}, "notes_on_the_results": {"notes": ["Within 1.5 eV of the Fermi level the density of states, per eV and atom and averaged over about 0.1 eV, is highest (0.93) at −1.30 eV. Within 1.5 eV of the Fermi level it is lowest (0.34) at +0.05 eV."]}, "run_times": {"this_property": ["Our DFT code, r²SCAN single point with density of states (10 atoms, 507 k-points, 2,304-point k-mesh for the density of states): 29 s on 16 vCPUs (AMD EPYC)."]}}